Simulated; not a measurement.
{"formula": "SrGaMoO5", "space_group": "C2/c", "property": "magnetic ground state among collinear orders", "method": {"name": "r²SCAN+U (U = 2.7 eV on Mo)", "program": "dft", "known_error": "On oxides and halides with a U in our tests, it told rightly whether a magnet has a net moment or is an antiferromagnet in 158 of 184, missed measured ordered moments by 0.3 μB on average, and gave an order to 10 of 11 that really have none. Its competing phases and elements may have used any of our builds. Put on one zero, their energies agreed within 0.13 meV per atom in nine of ten, but about one magnetic run in fifty ended in another state."}, "notes": ["The moments are spins alone, and a site's is that within a sphere whose radius is about 0.4 of its atom's shortest bond. That holds only a third to three quarters of a 4d or 5d ion's spin.", "The gap in r²SCAN+U may be too narrow, but a U on Mo or W can also open a gap in a crystal that is really a metal.", "A U can give moments to a compound with one d electron that really has none, as it does the metal SrVO₃, and VO₂, whose ions really pair."], "caution": "Some of these results are doubtful; see the notes after them.", "values": {"magnetic_order": "antiferromagnetic", "kind_of_order_is_decided_in_this_method": true, "net_moment_μB_per_formula_unit": 0.0, "site_moments_μB": {"Mo": [0.56, -0.56]}, "list_of_orders": [{"order": "the ground state's order (spins opposed in none of the Mo–Mo pairs at 3.74 Å and all at 5.75 Å)", "energy_meV_per_magnetic_atom": -1.0}, {"order": "spins opposed in none of the Mo–Mo pairs at 3.74 Å and half at 5.75 Å", "energy_meV_per_magnetic_atom": -0.4}, {"order": "parallel spins", "energy_meV_per_magnetic_atom": 0}, {"order": "spins opposed in half of the Mo–Mo pairs at 3.74 Å and half at 5.75 Å", "energy_meV_per_magnetic_atom": 9.3}, {"order": "spins opposed in all of the Mo–Mo pairs at 3.74 Å and half at 5.75 Å", "energy_meV_per_magnetic_atom": 20}]}, "structure": {"cell": {"a": 6.893, "b": 9.213, "c": 7.486, "beta": 114.72}, "sites": [["Sr", "4e", 0, 0.326, 0.25], ["Ga", "4e", 0, 0.6903, 0.25], ["Mo", "4a", 0, 0, 0], ["O", "4e", 0, 0.0563, 0.25], ["O", "8f", 0.0946, 0.2046, 0.5946], ["O", "8f", 0.2049, 0.4405, 0.9069]], "relaxed_in": "r²SCAN+U (U = 2.7 eV on Mo)", "starting_structure": "a calculated one from the Alexandria database"}, "ground_state": {"method": "r²SCAN+U", "program": "dft", "energy_above_hull_meV_per_atom": 66}, "notes_on_the_results": {"notes": ["By their coarse meshes of k-points, the list's energies can be several meV off.", "Spins are parallel out to 3.74 Å, and opposed in all of the Mo–Mo pairs at 5.75 Å and in all at 6.03 Å. The spins form alternating (010) layers, 4.6 Å apart. The pairs that O bridges at over 140° are Mo–O–Mo at 3.74 Å (149°), all parallel.", "This is the lowest state found from ten collinear starts. The list's distances and energies, per Mo, are from rougher runs with fewer k-points, on the structure relaxed from parallel spins. With the full k-points, and relaxed only where that promised a gain, this state lies 1.0 meV per Mo below parallel spins. Relaxing this order promised next to no gain, so its structure is the one to which the parallel start relaxed. The list leaves out further states, from +9.6 up.", "The electrons with a U may settle in several states, and this is the lowest that a search found in this cell."]}}